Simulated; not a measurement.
{"formula": "CeB4O6(OH)2Cl", "space_group": "Cc", "property": "a calculation that gave no result", "of": {"calculation": "the phonons' Boltzmann equation", "settings": {"functional": "r2SCAN+U", "temperature": 300, "grain": 100}}, "method": {"name": "the phonons' Boltzmann equation, for the crystal as relaxed in r²SCAN+U (U = 1 eV on Ce)", "program": "dft"}, "notes": ["The remaining notes are on the crystal's structure and ground state.", "In our tests on UO₂, CeO₂ and CeF₃, the gap in r²SCAN+U was about 1 to 3 eV too narrow (against the measured gaps in Chen and Kaltsoyannis, J. Phys. Chem. C 126, 11426, 2022; Lukens et al., Chemical Science, 2023; and Itoh et al., Journal of Luminescence, 2009).", "r²SCAN+U can choose the wrong magnetic order, or give one to a crystal that really has none."], "caution": "The crystal's structure or ground state is in some doubt; see the notes after the results.", "structure": {"cell": {"a": 6.514, "b": 11.227, "c": 9.753, "beta": 105.06}, "sites": [["Ce", "4a", 0, 0.2058, 0], ["H", "4a", 0.0647, -0.008, 0.1945], ["H", "4a", 0.198, 0.2072, 0.657], ["B", "4a", 0.1538, 0.0955, 0.3708], ["B", "4a", 0.3134, 0.4459, 0.9194], ["B", "4a", 0.3996, 0.2435, 0.8476], ["B", "4a", 0.4702, 0.0333, 0.9374], ["O", "4a", 0.0162, 0.0161, 0.4306], ["O", "4a", 0.1102, 0.0736, 0.2161], ["O", "4a", 0.1159, 0.2179, 0.3995], ["O", "4a", 0.1872, 0.4631, 0.4506], ["O", "4a", 0.2457, 0.3346, 0.8773], ["O", "4a", 0.3487, 0.2233, 0.6936], ["O", "4a", 0.3534, 0.1352, 0.9205], ["O", "4a", 0.3786, 0.0748, 0.442], ["Cl", "4a", 0.3639, 0.3243, 0.193]], "relaxed_in": "r²SCAN+U (U = 1 eV on Ce)", "starting_structure": "a measured one from the Crystallography Open Database"}, "ground_state": {"method": "r²SCAN+U", "program": "dft", "energy_above_hull_meV_per_atom": 0, "magnetic_order": "ferromagnetic", "kind_of_order_is_decided_in_this_method": false}, "notes_on_the_results": {"notes": ["It was stopped before it finished.", "The remaining notes are on the crystal's structure and ground state.", "The magnetic order is undecided, since the lowest states are too close to rank with confidence."]}, "run_times": {"this_calculation": ["Drawing of randomly displaced supercells: 6 s on 4 vCPUs (AMD EPYC).", "PBEsol+U single point, 2 runs (32 atoms, 24 k-points, spin-polarised): 44 s to 5.5 min each on 4 vCPUs (AMD EPYC).", "PBEsol+U single point (32 atoms, 135 k-points, spin-polarised): 75 s on 16 vCPUs (AMD EPYC).", "PBEsol+U search for the lowest filling of the orbitals (32 atoms, 12 k-points, spin-polarised, light settings): 2.0 min on 4 vCPUs (AMD EPYC).", "r²SCAN+U single point, with its SCF unconverged, 54 runs (spin-polarised): from 4.5 min (96 atoms, 4 k-points) to 33 min (160 atoms, 4 k-points) on 16 vCPUs, summing to 15 h.", "r²SCAN+U single point, 92 runs (spin-polarised): from 3.1 min (96 atoms, 4 k-points) to 66 min (128 atoms, 4 k-points) on 16 vCPUs, summing to 35 h.", "r²SCAN+U single point, 23 runs (spin-polarised): from 7.0 min (96 atoms, 2×2×2 k-mesh) to 67 min (160 atoms, 6 k-points) on 32 vCPUs, summing to 12 h.", "PBEsol+U relaxation (32 atoms, 24 k-points, spin-polarised, 9 steps): 1.9 min on 16 vCPUs (AMD EPYC).", "PBEsol+U single point with band energies, 2 runs (32 atoms, 135 k-points, spin-polarised): 57 s (bands at 30 k-points) and 77 s (bands at 87 k-points) on 16 vCPUs (AMD EPYC).", "PBEsol+U DFPT permittivity and Born charges with their ground state (32 atoms, 24 k-points, 64-point k-mesh for the field's response in a reduced basis, spin-polarised): 5.0 min on 16 vCPUs (AMD EPYC).", "Together these used 1179 vCPU-hours."]}}